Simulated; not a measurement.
{"formula": "NH4AsO2", "space_group": "P2_1/c", "property": "surface energy and band edges", "of": {"face": "(1 0 -2)", "termination": "H, with N at 1.02 Å beneath it as cut"}, "method": {"name": "r²SCAN+rVV10 on a slab, with HSE06 for the band edges that are marked so", "program": "dft", "known_error": "In our tests on ten faces, ionisation energies were on average 0.4 eV off in HSE06 and 0.8 in r²SCAN, and up to 1.1 and 1.7 too low (MgO), and seven faces' affinities 0.3 and 0.4 eV off on average, and up to 0.9 and 1.2; the surface energy is untested."}, "notes": ["Layers, chains or molecules can stay where the learned potential left them, with forces under the limit, so the outer atoms' moves are unsure.", "The cut isn't flat, but goes round some atoms.", "The cut breaks only hydrogen bonds, 5.2 H···O (1.87 Å) per nm², for the two new faces together.", "The slab is bare and stoichiometric. A learned potential (PET-OMat) chose its cut and starting positions, from which r²SCAN+rVV10 relaxed it, with its middle held. A reconstruction may have been missed.", "The remaining notes are on the crystal's structure and ground state.", "The gap in r²SCAN+rVV10 is typically 20 to 30% too narrow, by our tests."], "values": {"surface_energy_J_per_m2": 0.26, "ionisation_energy_eV": 4.91, "electron_affinity_eV": 0.86, "ionisation_energy_hse06_eV": 5.36, "electron_affinity_hse06_eV": 0.47, "gap_at_face_eV": 4.05, "tensile_surface_stress_averaged_over_directions_N_per_m": 0.5, "outer_atoms_move_out_from_slab_middle_A": {"H": -0.07}}, "structure": {"cell": {"a": 5.129, "b": 4.746, "c": 12.138, "beta": 87.51}, "sites": [["N", "4e", 0.2475, 0.2456, 0.4955], ["H", "4e", 0.0922, 0.251, 0.9433], ["H", "4e", 0.2395, 0.063, 0.5438], ["H", "4e", 0.2382, 0.0772, 0.0471], ["H", "4e", 0.422, 0.2502, 0.9493], ["As", "4e", 0.2835, 0.7236, 0.2491], ["O", "4e", 0.2346, 0.7428, 0.6099], ["O", "4e", 0.3823, 0.144, 0.7497]], "relaxed_in": "r²SCAN+rVV10", "starting_structure": "a measured one from the Crystallography Open Database", "slab": {"atoms": 160, "thickness_A": 19.2, "surface_cell": {"a": 4.75, "b": 16.23, "gamma": 90.0}}}, "ground_state": {"method": "r²SCAN+rVV10", "program": "dft", "energy_above_hull_meV_per_atom": 0, "magnetic_order": "none"}, "notes_on_the_results": {"notes": ["The remaining notes are on the crystal's structure and ground state.", "Its volume ends 6% smaller than in the measured structure from which it began. The calculation leaves out thermal and zero-point expansion."]}, "run_times": {"this_property": ["The learned potential PET-OMat, first guess at the structure, which DFT may not use (32 atoms): 14 s on 4 vCPUs (Intel Xeon).", "The learned potential PET-OMat, screening and relaxations of candidate slabs, 4 runs: from 4.3 min (at most 128 atoms, 1 face) to 17 min (at most 128 atoms, 13 faces) on 16 vCPUs, summing to 34 min.", "r²SCAN+rVV10 relaxation in a fixed cell, 6 runs (cell with vacuum): from 23 s (96 atoms, 8 k-points, 7 steps) to 66 s (96 atoms, 8 k-points, 8 steps) on 16 vCPUs, summing to 4.1 min.", "r²SCAN+rVV10 single point, 12 runs: from 6 s (32 atoms, 50 k-points) to 56 s (160 atoms, 10 k-points, cell with vacuum) on 16 vCPUs, summing to 4.6 min.", "r²SCAN+rVV10 single point with band energies, 3 runs (10 k-points, cell with vacuum): from 51 s (160 atoms, bands at 18 k-points) to 77 s (160 atoms, bands at 22 k-points) on 16 vCPUs, summing to 3.1 min.", "r²SCAN+rVV10 single point with band energies, 2 runs (32 atoms, bands at 1 k-point): 6 s (18 k-points) and 8 s (24 k-points) on 4 vCPUs (AMD EPYC).", "HSE06 single point with band energies (32 atoms, 18 k-points, bands at 4 k-points): 15 s on 16 vCPUs (AMD EPYC).", "HSE06 single point, 3 runs (96 atoms, 3 k-points, cell with vacuum): 70 s to 1.8 min each on 16 vCPUs (Intel Xeon), summing to 4.8 min.", "Together these used 14 vCPU-hours.", "These runs were for 3 cuts of its faces together."]}}